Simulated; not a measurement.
{"formula": "Cu2MgSiSeS3", "space_group": "Cm", "property": "point defect", "of": {"defect": "N on Se's site"}, "method": {"name": "DD-RSH-CAM supercell at one k-point, with the atoms held where r²SCAN left them after a search in PBEsol, and corrected for its size", "program": "VASP 6.6.1, with our DFT code for the band gap and the permittivities, and pydefect 0.10.1 for the correction", "known_error": "Four deep acceptors' levels were 0.4 to 1.2 eV deeper than measured."}, "notes": ["Charges from +1 to −1 were calculated, in a supercell of 48 atoms whose images lie 10.1 Å apart. There, at one mean-value k-point, away from Γ, VASP relaxed eight defect structures with PBEsol, and then, with r²SCAN, the best at each charge that the defect held. A relaxation stops, often at its first step in the second functional, once it is predicted to gain under 4 meV more in the first or 8 meV in the second, and that gain is counted. One that runs out of steps may have up to 50 meV left. The size correction (after Kumagai and Oba) uses a static permittivity of 8.4 to 8.6 by axis.", "Only the nearest neighbours are listed, so longer bonds may be left out.", "The remaining notes are on the crystal's structure and ground state.", "r²SCAN puts Cu's and Ag's filled d levels too high, so such a compound's gap is typically 0.6 to 1.1 eV too narrow, and can close."], "caution": "Some of these results are doubtful; see the notes after them.", "values": {"host_band_gap_eV": 3.37, "stable_charges": [0, -1], "further_charges_may_be_stable": true, "transition_levels": [{"charges": "0/-1", "above_valence_band_eV": 1.35, "below_conduction_band_eV": 2.02}]}, "structure": {"cell": {"a": 7.73, "b": 7.718, "c": 6.441, "beta": 126.28}, "sites": [["Cu", "4b", 0, 0.236, 0], ["Mg", "2a", 0.4921, 0, 0.4727], ["Si", "2a", 0.9837, 0, 0.4826], ["Se", "2a", 0.3494, 0, 0.746], ["S", "2a", 0.8867, 0, 0.7336], ["S", "4b", 0.3639, 0.2769, 0.234]], "relaxed_in": "r²SCAN", "starting_structure": "a calculated one from the Open Quantum Materials Database"}, "ground_state": {"method": "r²SCAN", "program": "our DFT code", "energy_above_hull_meV_per_atom": 15, "magnetic_order": "none"}, "notes_on_the_results": {"notes": ["VASP then ran DD-RSH-CAM on three of the defect's structures and on the perfect cell, with the atoms held. Those are the states that were stable in r²SCAN or might become so, and the hybrid hasn't tested any other charge. The valence-band top is the perfect cell's highest level, moved by r²SCAN's step from its k-point to the true top, and the gap of 3.4 eV is DD-RSH-CAM's by our DFT code. DD-RSH-CAM's share of exact exchange falls from 100% at short range to 16% at long range, which is the inverse of the crystal's electronic permittivity, and is half way between at 0.4 Å. In our tests DD-RSH-CAM gives Cu₂O its measured gap, but makes those of CuCl, CuBr and CuI 0.5 to 0.8 eV too wide.", "As the Fermi level rises through the gap, the defect's charge goes from 0 to −1. (0/−1) lies 1.35 eV above the valence-band top and 2.02 eV below the conduction-band bottom. No positive state was found to be stable in the gap (but no starting structure put a second hole into the first one's distortion).", "Counting from the valence-band top, the study from r²SCAN's energies, in HSE06's gap of 2.7 eV, has (0/−1) at 0.62 eV. That puts (0/−1) 2.07 eV below HSE06's conduction-band bottom. That study's energy at a charge of 0 isn't plain r²SCAN's, whose self-interaction tends to spread a carrier. The trapped hole's energy is taken from its orbital, as calculated in the same structure without that carrier.", "At a charge of −1, it has 1 Si at 1.68 Å, 2 Cu at 2.00 Å and 1 Mg at 2.04 Å, where Se had 1 Si at 2.28 Å, 2 Cu at 2.44 Å and 1 Mg at 2.57 Å, and lies 0.3 Å off the site. At a charge of 0, with one unpaired electron and 85% of the atoms' spin on one Cu, it has 1 Si at 1.71 Å, 2 Cu at 1.96 Å and 1 Mg at 2.09 Å, where Se had 1 Si at 2.28 Å, 2 Cu at 2.44 Å and 1 Mg at 2.57 Å, and lies 0.4 Å off the site, and 2 Cu atoms have moved 0.7 Å towards the defect's site.", "At a charge of 0, DD-RSH-CAM leaves a force of 1.2 eV/Å, net of any in the perfect cell, on an atom, so that state might gain up to some tenths of an eV by relaxing. With self-interaction taken out, the study in r²SCAN traps a hole 0.62 eV from the valence-band top, at a charge of 0. Methods can differ by half an eV or more on such a carrier, even on one structure."]}, "run_times": {"this_property": ["Our DFT code, r²SCAN DFPT permittivity and Born charges with their ground state (8 atoms, 100 k-points, further k-points of its own for the field's response): 33 s on 16 vCPUs (AMD EPYC).", "Our DFT code, RPA@r²SCAN dielectric matrix at one q-point with its ground state (8 atoms, 4 k-points, 646 empty bands, 150 eV screening cutoff): 18 s on 16 vCPUs (AMD EPYC).", "Our DFT code, DD-RSH-CAM single point (8 atoms, 60 k-points): 59 s on 16 vCPUs (AMD EPYC).", "Our DFT code, DD-RSH-CAM's screened stand-in single point with band energies (8 atoms, 60 k-points, bands at 3 k-points): 82 s on 16 vCPUs (AMD EPYC).", "Our DFT code, r²SCAN single point (8 atoms, 60 k-points): 10 s on 4 vCPUs (AMD EPYC).", "Our DFT code, HSE06 single point with band energies (8 atoms, 60 k-points, bands at 3 k-points): 53 s on 16 vCPUs (AMD EPYC).", "Our DFT code, r²SCAN single point with band energies (8 atoms, 128 k-points, bands at 4 k-points): 16 s on 4 vCPUs (AMD EPYC).", "Our DFT code, r²SCAN DFPT Γ-point phonons, permittivity and Born charges with their ground state (8 atoms, 100 k-points, further k-points of its own for the field's response): 38 s on 16 vCPUs (AMD EPYC).", "pydefect, finite-size charge corrections, 13 runs: 2 to 3 s each on 4 vCPUs (AMD EPYC), summing to 32 s.", "Its runs, timed or not, include those on the perfect crystal, and the semilocal search for the defect's structures."]}}